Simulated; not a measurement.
{"formula": "LaCeCu2O2Se2", "space_group": "P4mm", "property": "relaxed structure and formation energy", "method": {"name": "r²SCAN", "program": "dft", "known_error": "On compounds other than oxides and halides in our tests, it missed measured formation enthalpies by 0.06 eV per atom and volumes by 1.6% on average. Its competing phases and elements may have used any of our builds. Put on one zero, their energies agreed within 0.13 meV per atom in nine of ten, but about one magnetic run in fifty ended in another state."}, "notes": ["A learned potential took the relaxation's first steps, and DFT finished it. No distortion of lower symmetry was looked for, except any that an order of spins or orbitals brings, so the crystal may be unstable against one.", "The hull is built from a list of measured and predicted phases of these elements, in the same method. Most of those were relaxed by a learned potential and then loosely by DFT, which in a few left the potential's cell as it was.", "In our tests the cohesive energies of 22 transition metals missed by 0.4 eV per atom on average, and a compound carries its elements' errors in proportion.", "A label such as Se1 counts that element's sites, in the structure's order.", "Our list of phases has no other structure of this formula, so none was compared.", "r²SCAN leaves the 4f electron of trivalent Ce at the Fermi level, which can make an insulator a metal. A partly filled 4f shell has several states in r²SCAN, and a calculation can end in one that is up to 0.1 eV per atom above the lowest. r²SCAN binds monovalent Cu in oxides too weakly against divalent Cu and the metal, by about 0.1 eV for each Cu atom in our test against measurement. So it makes Cu₂O unstable against CuO and Cu, though the real one is stable.", "Beside the open 4f shell of trivalent Ce, Eu or Yb, the gap in r²SCAN usually opens at the 4f levels, and was 4 to 8 times too narrow in our tests on five oxides.", "r²SCAN can choose the wrong magnetic order, or give one to a crystal that really has none.", "The moment on Ce is the spin alone, without the orbital moment, which opposes the spin and is usually larger."], "caution": "Some of these results are doubtful; see the notes after them.", "structure": {"cell": {"a": 4.037, "c": 8.797}, "sites": [["La", "1a", 0, 0, 0], ["Ce", "1b", 0.5, 0.5, 0.2796], ["Cu", "2c", 0.5, 0, 0.6383], ["O", "2c", 0.5, 0, 0.1425], ["Se", "1a", 0, 0, 0.471], ["Se", "1b", 0.5, 0.5, 0.808]], "relaxed_in": "r²SCAN", "before_relaxation": {"source": "a calculated one from the Open Quantum Materials Database", "space_group": "P4mm", "cell": {"a": 4.052, "c": 8.804}, "sites": [["La", "1a", 0, 0, 0], ["Ce", "1b", 0.5, 0.5, 0.2816], ["Cu", "2c", 0.5, 0, 0.6403], ["O", "2c", 0.5, 0, 0.1388], ["Se", "1a", 0, 0, 0.4693], ["Se", "1b", 0.5, 0.5, 0.8083]]}}, "values": {"formation_energy_eV_per_atom": -2.194, "energy_above_hull_meV_per_atom": 23, "cohesive_energy_eV_per_atom": 5.5, "band_gap_eV": 0.45, "density_g_per_cm3": 6.9, "volume_Å3_per_atom": 17.92, "magnetic_order": "ferromagnetic", "kind_of_order_is_decided_in_this_method": false, "net_moment_μB_per_formula_unit": 1.0, "dimensions_of_bonding": 3, "is_polar": true, "nearest_neighbours_Å": {"Ce–O": 2.35, "La–O": 2.38, "Cu–Se": 2.5}, "neighbours": {"La": "4 O at 2.38 Å and 4 Se at 3.32 Å [1 more Se at 4.14 Å]", "Ce": "4 O at 2.35 Å and 4 Se at 3.31 Å", "Cu": "4 Se (2 at 2.50 and 2 at 2.51 Å) and 4 Cu at 2.85 Å [CuSe₄ tetrahedron]", "O": "2 Ce at 2.35 Å and 2 La at 2.38 Å", "Se1": "4 Cu at 2.50 Å and 4 Ce at 3.31 Å", "Se2": "4 Cu at 2.51 Å and 4 La at 3.32 Å"}, "shortest_distances_of_other_pairs_Å": {"Ce–Cu": 3.75, "La–Ce": 3.77, "La–Cu": 3.77}, "lowest_mixture_of_other_formulas": [{"formula": "LaCuOSe", "space_group": "P4/nmm", "share_of_atoms": 0.5, "formation_energy_eV_per_atom": -2.223, "structure_is_from": "the Materials Project"}, {"formula": "Ce2CuO2Se2", "space_group": "P-4m2", "share_of_atoms": 0.438, "formation_energy_eV_per_atom": -2.527, "structure_is_by_analogy": true}, {"formula": "Cu", "share_of_atoms": 0.062}], "energy_above_that_mixture_meV_per_atom": 23}, "notes_on_the_results": {"notes": ["Through its 4 O and 4 Se, La shares faces with 4 La, edges with 4 Ce and 4 Cu, and corners with 4 La and 8 Cu. Through its 4 O and 4 Se, Ce shares faces with 4 Ce, edges with 4 La and 4 Cu, and corners with 4 Ce and 8 Cu. Through its 4 Se, Cu shares edges with 2 La, 2 Ce and 4 Cu, and corners with 4 La, 4 Ce and 4 Cu (Cu–Se–Cu 107 to 108°).", "The formation energy is relative to double hcp La, fcc Ce, fcc Cu, O₂ molecules and trigonal Se.", "The magnetic order is undecided, since the lowest states are too close to rank with confidence.", "The gap depends on the order: in r²SCAN and on the same k-points, another state, with opposed spins and no net moment, has a gap that is 0.11 eV wider.", "A distortion to a lower symmetry shifts atoms by up to 0.01 Å, which is averaged out in the structure that is given.", "Whether the band gap is direct is left open, since the calculated cell, of 32 atoms, is nearly 4 copies of a smaller one, whose bands it folds together."]}, "run_times": {"relaxation_and_ground_state": ["The learned potential PET-MAD, first guess at the structure, which DFT may not use (8 atoms): 9 s on 4 vCPUs (AMD EPYC).", "r²SCAN single point, 13 runs (spin-polarised): from 33 s (8 atoms, 108 k-points, light settings) to 4.0 min (8 atoms, 294 k-points) on 4 vCPUs (Intel Xeon), summing to 21 min.", "r²SCAN single point, 3 runs (spin-polarised): from 1.8 min (16 atoms, 168 k-points) to 17 min (32 atoms, 72 k-points) on 16 vCPUs, summing to 23 min.", "r²SCAN single point (32 atoms, 64 k-points, spin-polarised, light settings): 7.6 min on 32 vCPUs (Intel Xeon).", "r²SCAN relaxation, 4 runs (spin-polarised): from 2.2 min (8 atoms, 294 k-points, 8 steps) to 32 min (32 atoms, 36 k-points, 8 steps) on 16 vCPUs, summing to 67 min.", "r²SCAN single point (8 atoms, 72 k-points, light settings): 8 s on 4 vCPUs (Intel Xeon).", "r²SCAN single point with band energies, 3 runs (32 atoms, 72 k-points, spin-polarised): from 20 min (bands at 11 k-points) to 22 min (bands at 101 k-points) on 32 vCPUs (Intel Xeon), summing to 63 min.", "Together these used 63 vCPU-hours."]}}